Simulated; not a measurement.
{"formula": "Pd5Si", "space_group": "Cmcm", "property": "electric field gradients and quadrupole couplings", "method": {"name": "r²SCAN", "program": "our DFT code", "known_error": "In our tests on 74 crystals, 83 quadrupole couplings of various elements lay typically 10% from the measured ones, and within 25% four times in five, though small ones can be far off."}, "notes": ["The gradients are for atoms at rest. Vzz is the tensor's principal value of largest size. A coupling is the size of eQVzz/h, for the isotope's tabulated quadrupole moment Q (Stone, IAEA, INDC(NDS)-0833, 2021). A site's number counts its element's sites in the structure's order."], "caution": "Some of these results are doubtful; see the notes after them.", "values": {"sites": {"Pd1": {"Vzz_1e21_V_per_m2": -2.4, "asymmetry": 0.22, "Vzz_axis": "at 86° to its shortest bond (to Pd)", "isotope": "105Pd", "quadrupole_coupling_size_MHz": 38.3, "highest_NQR_line_MHz": 11.4}, "Pd2": {"Vzz_1e21_V_per_m2": 6.31, "asymmetry": 0.25, "Vzz_axis": "along b", "isotope": "105Pd", "quadrupole_coupling_size_MHz": 101, "highest_NQR_line_MHz": 29.8}, "Pd3": {"Vzz_1e21_V_per_m2": -1.04, "asymmetry": 0.22, "Vzz_axis": "along a (towards a neighbouring Pd)", "isotope": "105Pd", "quadrupole_coupling_size_MHz": 16.7, "highest_NQR_line_MHz": 4.95}, "Pd4": {"Vzz_1e21_V_per_m2": 4.93, "asymmetry": 0.38, "Vzz_axis": "at 53° to its shortest bond (to Si)", "isotope": "105Pd", "quadrupole_coupling_size_MHz": 78.7, "highest_NQR_line_MHz": 23.0}, "Si": {"Vzz_1e21_V_per_m2": 2.75, "asymmetry": 0.02}}}, "structure": {"cell": {"a": 2.911, "b": 15.833, "c": 7.603}, "sites": [["Pd", "4a", 0, 0, 0], ["Pd", "4c", 0, 0.3901, 0.25], ["Pd", "4c", 0, 0.5697, 0.25], ["Pd", "8f", 0, 0.1797, 0.0549], ["Si", "4c", 0, 0.7655, 0.25]], "relaxed_in": "r²SCAN", "starting_structure": "a calculated one from the Alexandria database"}, "ground_state": {"method": "r²SCAN", "program": "our DFT code", "energy_above_hull_meV_per_atom": 72, "magnetic_order": "none"}, "notes_on_the_results": {"notes": ["By Löwdin's projections, Pd1's d orbitals hold 9.34 electrons, and dxy + dx²−y² − (dxz + dyz)/2 − dz² is −0.12, with z along the axis of Vzz; Pd2's d orbitals hold 9.34 electrons, and dxy + dx²−y² − (dxz + dyz)/2 − dz² is +0.14, with z along the axis of Vzz; Pd4's d orbitals hold 9.30 electrons, and dxy + dx²−y² − (dxz + dyz)/2 − dz² is +0.07, with z along the axis of Vzz. These counts move charge from anions to cations, so they compare only between sites with like neighbours, and to about 0.03 electron. A positive imbalance makes Vzz more positive, but uneven p orbitals, which aren't counted, often outweigh it.", "The gradient at Pd1, Pd2, Pd3 and Pd4 is what is left of large parts that cancel. In our repeats of gradients over 0.3 × 10²¹ V/m² that passed our other checks, our DFT code's and VASP's sizes differed by over a quarter at 3 of 36 sites of Pd and 12 of 55 of Pt.", "At Si, a coarser mesh of k-points may change the gradient by up to a quarter, or by 0.04 × 10²¹ V/m² where it is small.", "The remaining notes are on the crystal's structure and ground state.", "Another structure of this formula, one built by analogy with a form of Pd₅Ge, in space group C2/m, lies 62 meV per atom below the crystal."]}, "run_times": {"this_property": ["Our DFT code, r²SCAN single point with electric field gradients, 2 runs (12 atoms): 24 s (1,080 k-points) and 27 s (648 k-points) on 16 vCPUs (Intel Xeon).", "Our DFT code, r²SCAN single point (12 atoms, 648 k-points): 25 s on 16 vCPUs (Intel Xeon).", "Together these used 20 vCPU-minutes."]}}